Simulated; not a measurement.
{"formula": "ZnBeO2", "space_group": "I-42d", "property": "surface energy and band edges", "of": {"face": "(1 0 1)", "termination": "half a plane of O, with Zn at 0.47 Å beneath it as cut"}, "method": {"name": "r²SCAN on a slab, with HSE06 for the band edges that are marked so", "program": "dft", "known_error": "In our tests on ten faces, ionisation energies were on average 0.4 eV off in HSE06 and 0.8 in r²SCAN, and up to 1.1 and 1.7 too low (MgO), and seven faces' affinities 0.3 and 0.4 eV off on average, and up to 0.9 and 1.2; the surface energy is untested."}, "notes": ["The band edges are the crystal's own, and leave out the face's states in the gap.", "The cut leaves half of one plane on each side, and a face that ends in a whole plane can have very different values.", "The cut breaks 15.7 Zn–O (1.97 Å) and 5.2 Be–O (1.66 Å) bonds per nm², for the two new faces together.", "The slab is bare and stoichiometric. A learned potential (PET-OMat) chose its cut and starting positions, from which r²SCAN relaxed it, with its middle held. A reconstruction may have been missed.", "The remaining notes are on the crystal's structure and ground state.", "The gap in r²SCAN is typically 20 to 30% too narrow, by our tests."], "caution": "Some of these results are doubtful; see the notes after them.", "structure": {"cell": {"a": 4.256, "c": 7.915}, "sites": [["Zn", "4a", 0, 0, 0], ["Be", "4b", 0, 0, 0.5], ["O", "8d", 0.312, 0.25, 0.125]], "relaxed_in": "r²SCAN", "starting_structure": "a calculated one from the Materials Project", "slab": {"atoms": 80, "thickness_A": 18.7, "surface_cell": {"a": 4.26, "b": 8.99, "gamma": 90.0}}}, "values": {"surface_energy_J_per_m2": 1.76, "ionisation_energy_eV": 6.07, "electron_affinity_eV": 2.71, "ionisation_energy_hse06_eV": 6.78, "electron_affinity_hse06_eV": 2.16, "gap_at_face_eV": 2.91, "filled_surface_states_above_valence_top_eV": 0.3, "empty_surface_states_below_conduction_bottom_eV": 0.16, "tensile_surface_stress_averaged_over_directions_N_per_m": 0.9, "outer_atoms_move_out_from_slab_middle_A": {"O": -0.03}}, "ground_state": {"method": "r²SCAN", "program": "dft", "energy_above_hull_meV_per_atom": 43, "magnetic_order": "none"}, "notes_on_the_results": {"notes": ["Relaxing moves Zn atoms by up to 1.9 Å, so the values are of a face that has rearranged, and may no longer end as it was cut."]}, "run_times": {"this_property": ["The learned potential PET-OMat, first guess at the structure, which DFT may not use (8 atoms): 7 s on 4 vCPUs (Intel Xeon).", "The learned potential PET-OMat, screening and relaxations of candidate slabs, 3 runs (at most 128 atoms): from 39 s (1 face) to 5.6 min (13 faces) on 16 vCPUs (AMD EPYC), summing to 7.7 min.", "r²SCAN relaxation in a fixed cell, 2 runs (cell with vacuum, 4 steps): 41 s (64 atoms, 8 k-points) and 65 s (32 atoms, 16 k-points) on 4 vCPUs (Intel Xeon).", "r²SCAN single point, 4 runs: from 4 s (8 atoms, 200 k-points) to 42 s (64 atoms, 10 k-points, cell with vacuum) on 4 vCPUs, summing to 82 s.", "r²SCAN relaxation in a fixed cell, 4 runs (cell with vacuum): from 18 s (48 atoms, 16 k-points, 4 steps) to 31 s (96 atoms, 8 k-points, 4 steps) on 16 vCPUs (AMD EPYC), summing to 96 s.", "r²SCAN single point, 5 runs (cell with vacuum): from 15 s (64 atoms, 6 k-points) to 29 s (96 atoms, 10 k-points) on 16 vCPUs (AMD EPYC), summing to 1.8 min.", "r²SCAN single point, 3 runs: from 13 s (16 atoms, 105 k-points) to 26 s (48 atoms, 6 k-points, cell with vacuum) on 4 vCPUs (AMD EPYC), summing to 57 s.", "r²SCAN single point with band energies, 3 runs (cell with vacuum): from 40 s (48 atoms, 25 k-points, bands at 38 k-points) to 62 s (96 atoms, 10 k-points, bands at 21 k-points) on 16 vCPUs (AMD EPYC), summing to 2.6 min.", "r²SCAN single point with band energies, 2 runs (8 atoms, bands at 1 k-point): 5 s (75 k-points) and 5 s (5×5×5 k-mesh) on 4 vCPUs (AMD EPYC).", "HSE06 single point with band energies (8 atoms, 75 k-points, bands at 1 k-point): 7 s on 16 vCPUs (AMD EPYC).", "HSE06 single point, 3 runs (cell with vacuum): from 28 s (32 atoms, 9 k-points) to 86 s (64 atoms, 6 k-points) on 16 vCPUs (AMD EPYC), summing to 2.7 min.", "Together these used 4.7 vCPU-hours.", "These runs were for 3 cuts of its faces together."]}}